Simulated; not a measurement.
{"subject": "A step of wet etching: the Si–Si bond of SiH(SiH₃)₂–SiH₃, attacked in water by water, with 3 further water molecules", "context": "The cluster is a free molecule that stands for one site of silicon, with no lattice to hold it. The etchant is met in rinses and every aqueous bath. Clusters and etchants are crossed systematically, so this needn't be a workable etch, and one step's rate isn't a film's etch rate.", "cluster_smiles": "[SiH3][SiH:1]([SiH3])[SiH3:2]", "etchant_smiles": "[OH2:3]", "numbered_atoms": "1 is the centre, 2 leaves it, and 3 or an atom like it attacks. Protons on N, O, S and halogens are free to move, so the names are of the starting forms.", "total_charge": 0, "method": {"search": "A learned potential (OrbMol-v2), with a correction for the solvent that we fitted to DFT, searched at random for the complexes, intermediates and saddles, with protons passing directly or by way of the other molecules. It kept only paths on which the named etchant breaks the named bond, though a water may bind the centre too, and which leave the cluster's other bonds whole. So an attack by another of the molecules, on another bond or on a capping group may be faster. Most of that search ran on a quicker network that we taught to copy the potential, which then refined the lowest. All structures are closed shells, so no path by way of radicals, or of the solid's own electrons and holes, was searched.", "structures_and_vibrations": "B3LYP-D4 in PySCF, in a C-PCM continuum of water with SMD's radii (but at least 2 Å for metals), then converged the lowest candidates, followed each saddle downhill to both its ends by relaxations in short steps, and gave the vibrations, by differences of its forces. Its basis is def2-SVP on H to F, and def2-TZVP on heavier atoms without the main groups' f functions, with diffuse functions on N, chalcogens and halogens. Every structure, vibration and energy here is from DFT or beyond. ", "energies": "Final energies are single points by PySCF, in the def2-TZVPD basis with density fitting, in SMD's continuum of water at 25 °C, with SMD18's radii for Br and I and at least 2 Å for each metal. Elements past Kr have def2's scalar-relativistic core potentials, and there is no other relativity, no spin–orbit coupling and no counterpoise correction. The second continuum is C-PCM, with 1.2 times the van der Waals radii (1.32 Å for H, and at least 2.4 Å for metals) and no surface tensions. The values in a vacuum are on the same structures. There most ions with two or more negative charges don't bind their last electrons, which only the basis holds in. CCSD(T) is a composite estimate of its basis limit in a vacuum, with ωB97M-V's solvation energy added: Hartree–Fock in quadruple zeta, MP2's correlation extrapolated from triple and quadruple zeta (both by PySCF), and Psi4's DLPNO-CCSD(T) less its local MP2 in triple zeta, with its normal cut-offs, but for a tight one on pairs and looser ones on triples. The bases are jun-cc-pV(n+d)Z for H, B to F and Al to Cl, cc-pwCVnZ for the d block, and aug-cc-pwCVnZ less its highest diffuse shell for the heavier p block, with core potentials from Cu on. The d block's outer cores and the heavier p block's d shells are correlated, and other cores are frozen. On 14 small reactions of ours, the local approximation was 0.014 eV (0.6% of their mean size) from canonical CCSD(T) on average, and at most 0.04 eV (3%), and bound every complex a little too weakly.", "charges_and_bond_orders": "Charges, Wiberg's bond orders (both in intrinsic atomic orbitals) and frontier levels are ωB97M-V's in SMD. Atoms are numbered by their lines in that point's own structure, and angles are in degrees.", "free_energies": "A free energy adds to each method's energy the zero-point and thermal terms of a rigid rotor and harmonic oscillator, with Grimme's free-rotor entropy for soft modes, at 1 mol/L. Each state is the lowest arrangement that was found for it, with no symmetry number or entropy of conformers, so values are for one bond. Changes of conformer and of hydrogen bonds, the moves of protons away from an intermediate's centre or within the reactants' and products' complexes, and a metal's uptake of water are all taken to be fast.", "barriers_and_rates": "The barrier is the largest rise in free energy along the path, from the separate reactants, their complex, or any intermediate that is reached before that rise's top. B3LYP-D4, with estimated thermal terms, judges which minima off the path are so reached. But where such a minimum seemed deep enough to raise the barrier, and its way in lay within about 30 kJ/mol of that top, ωB97M-V at 25 °C settles it for all methods. Every method's barrier is along the path that is lowest by ωB97M-V, which needn't be its own lowest. Rates are Eyring's, with no tunnelling or recrossing. The continuum is that of pure water at 25 °C at every temperature, which is a rough stand-in for a hot or concentrated bath, and its own entropy is counted in the energy. Bringing molecules together costs a gas's entropy here, so a barrier from the separate reactants probably grows too fast with temperature, by roughly 15 kJ/mol in 100 K, and these rates give no reliable activation energy."}, "known_errors": "These calculations missed their check against measurements, in every method. On 31 measured rates of molecules in water, ωB97M-V's barriers are 13 kJ/mol (17%) off on average, which is over a hundredfold in rate. It orders 49 of 53 clearly different pairs of molecules' rates rightly, but its differences are about as far off as the measured ones are large. Against 19 etch rates of Si, Ge and their compounds, each taken as one site's barrier, it's 27 kJ/mol (30%) off, and orders only 16 of 21 clear pairs rightly, so it doesn't predict selectivities. Its 22 activation energies are 30 kJ/mol (51%) too low on average. No molecule tested an oxidation, fluoride's attack on Si, or any bond of Si or Ge but Si–O, and nothing tested HfO₂, ZrO₂, a low-k film or any III–V compound but AlN. For Si–Si and Si–H bonds, ωB97M-V's barriers are 4 kJ/mol (5%) off on average against five etch rates of silicon, in baths with no oxidant. In our own tests, three new searches in place of the one, with an earlier and less thorough way of following them up, moved 102 barriers by 4 kJ/mol (6%) on average, 13 of them by over 10, and by at most 26. Converging and vibrating the structures again in a triple-zeta basis on every atom moved 21 smaller cases' barriers by 1.2 kJ/mol (1.4%) on average, and by at most 4. The forces leave out the grid's response. Adding it, on a finer grid, moved 34 structures' free energies by 0.3 kJ/mol on average (0.4% of a typical barrier), and by at most 3.", "separate_reactants": {"about": "The zero of every level is the cluster alone at 1 mol/L, and the etchant together with its waters at 13.8 mol/L, which is pure water's 55.3 shared among such clusters, each in the continuum.", "cluster": {"centre": "Si2", "centre's_charge": -0.0, "centre's_neighbours": [{"atoms": "Si2–Si4", "group": "SiH₃, which leaves", "length_ang": 2.346, "bond_order": 1.0, "charge": 0.41}, {"atoms": "Si2–Si1", "group": "SiH₃", "length_ang": 2.346, "bond_order": 1.0, "charge": 0.41, "angle_from_the_leaving_atom": 110}, {"atoms": "Si2–Si3", "group": "SiH₃", "length_ang": 2.346, "bond_order": 1.0, "charge": 0.41, "angle_from_the_leaving_atom": 110}, {"atoms": "Si2–H8", "group": "H", "length_ang": 1.491, "bond_order": 0.96, "charge": -0.09, "angle_from_the_leaving_atom": 109}], "highest_filled_eV": -9.767, "lowest_empty_eV": 1.078}, "etchant_with_its_waters": {"molecules": "4 H₂O", "highest_filled_eV": -11.552}}, "mechanism": "direct: no adduct of the new group was found to lie on the path", "lowest_path_found": [{"point": "the reactants' complex", "molecules": "Si₄H₁₀ + 4 H₂O", "free_energy_at_25_C_kJ_per_mol": {"ωB97M-V": 21.8, "PBE0-D3(BJ)": 21.2, "r²SCAN-D4": 21.5, "LC-ωPBE-D3(BJ)": 20.6, "CCSD(T)": 23.8, "ωB97M-V in C-PCM": 28.0}, "energy_without_thermal_terms_by_ωB97M-V_kJ_per_mol": -18.7, "centre": "Si2", "centre's_charge": -0.0, "centre's_neighbours": [{"atoms": "Si2–Si4", "group": "SiH₃, which leaves", "length_ang": 2.346, "bond_order": 1.0, "charge": 0.42}, {"atoms": "Si2–Si1", "group": "SiH₃", "length_ang": 2.346, "bond_order": 1.0, "charge": 0.4, "angle_from_the_leaving_atom": 109}, {"atoms": "Si2–Si3", "group": "SiH₃", "length_ang": 2.346, "bond_order": 1.0, "charge": 0.41, "angle_from_the_leaving_atom": 109}, {"atoms": "Si2–H12", "group": "H", "length_ang": 1.486, "bond_order": 0.96, "charge": -0.09, "angle_from_the_leaving_atom": 109}]}, {"point": "saddle 1", "what": "Between the two ends of its descents, Si2–O6 forms, Si2–Si4 breaks and H21 moves from O6 to O7.", "unstable_mode_per_cm": "84i", "that_mode_mostly_changes": ["Si2–Si4"], "free_energy_at_25_C_kJ_per_mol": {"ωB97M-V": 141.2, "PBE0-D3(BJ)": 137.1, "r²SCAN-D4": 138.1, "LC-ωPBE-D3(BJ)": 153.4, "CCSD(T)": 157.1, "ωB97M-V in C-PCM": 154.7}, "energy_without_thermal_terms_by_ωB97M-V_kJ_per_mol": 102.1, "centre": "Si2", "centre's_charge": 0.57, "centre's_neighbours": [{"atoms": "Si2–Si4", "group": "SiH₃, which leaves", "length_ang": 3.079, "bond_order": 0.28, "charge": -0.17}, {"atoms": "Si2–Si1", "group": "SiH₃", "length_ang": 2.333, "bond_order": 0.97, "charge": 0.37, "angle_from_the_leaving_atom": 78}, {"atoms": "Si2–Si3", "group": "SiH₃", "length_ang": 2.338, "bond_order": 0.97, "charge": 0.35, "angle_from_the_leaving_atom": 80}, {"atoms": "Si2–O6", "group": "OH", "length_ang": 1.718, "bond_order": 0.65, "charge": -0.84, "hydrogen_bonds_accepted": 1, "angle_from_the_leaving_atom": 80}, {"atoms": "Si2–H12", "group": "H", "length_ang": 1.518, "bond_order": 0.8, "charge": -0.21, "angle_from_the_leaving_atom": 173}], "other_changing_bonds": [{"atoms": "O6–H21", "length_ang": 1.542, "bond_order": 0.18}, {"atoms": "O7–H21", "length_ang": 1.027, "bond_order": 0.65}]}, {"point": "intermediate 1", "what": "an intermediate with the bond broken and a new group on the centre", "molecules": "Si₃H₈O + SiH₃⁻ + H₃O⁺ + 2 H₂O", "free_energy_at_25_C_kJ_per_mol": {"ωB97M-V": 131.1, "PBE0-D3(BJ)": 128.1, "r²SCAN-D4": 124.5, "LC-ωPBE-D3(BJ)": 143.1, "CCSD(T)": 146.3, "ωB97M-V in C-PCM": 144.0}, "energy_without_thermal_terms_by_ωB97M-V_kJ_per_mol": 96.5, "centre": "Si2", "centre's_charge": 0.65, "centre's_neighbours": [{"atoms": "Si2–Si4", "group": "SiH₃, which leaves", "length_ang": 3.986, "bond_order": 0.03, "charge": -0.21}, {"atoms": "Si2–Si1", "group": "SiH₃", "length_ang": 2.354, "bond_order": 0.97, "charge": 0.36, "angle_from_the_leaving_atom": 80}, {"atoms": "Si2–Si3", "group": "SiH₃", "length_ang": 2.355, "bond_order": 0.96, "charge": 0.34, "angle_from_the_leaving_atom": 86}, {"atoms": "Si2–O6", "group": "OH", "length_ang": 1.682, "bond_order": 0.72, "charge": -0.88, "hydrogen_bonds_accepted": 1, "angle_from_the_leaving_atom": 50}, {"atoms": "Si2–H12", "group": "H", "length_ang": 1.487, "bond_order": 0.93, "charge": -0.13, "angle_from_the_leaving_atom": 156}], "imaginary_modes_counted_as_real_per_cm": ["4i"]}, {"point": "saddle 2", "what": "Between the two ends of its descents, H25 moves from O8 to Si4 and H26 moves from O7 to O8.", "unstable_mode_per_cm": "859i", "that_mode_mostly_changes": ["O8–H25", "Si4–H25"], "free_energy_at_25_C_kJ_per_mol": {"ωB97M-V": 129.6, "PBE0-D3(BJ)": 123.6, "r²SCAN-D4": 115.9, "LC-ωPBE-D3(BJ)": 138.9, "CCSD(T)": 143.8, "ωB97M-V in C-PCM": 140.3}, "energy_without_thermal_terms_by_ωB97M-V_kJ_per_mol": 104.2, "note": "By ωB97M-V, with the thermal terms, it lies under a neighbouring minimum, and so is no barrier from that side.", "centre": "Si2", "centre's_charge": 0.66, "centre's_neighbours": [{"atoms": "Si2–Si4", "group": "SiH₃, which leaves", "length_ang": 3.983, "bond_order": 0, "charge": -0.08}, {"atoms": "Si2–Si1", "group": "SiH₃", "length_ang": 2.356, "bond_order": 0.95, "charge": 0.33, "angle_from_the_leaving_atom": 87}, {"atoms": "Si2–Si3", "group": "SiH₃", "length_ang": 2.355, "bond_order": 0.97, "charge": 0.36, "angle_from_the_leaving_atom": 83}, {"atoms": "Si2–O8", "group": "OH", "length_ang": 1.668, "bond_order": 0.75, "charge": -0.91, "hydrogen_bonds_accepted": 1, "angle_from_the_leaving_atom": 47}, {"atoms": "Si2–H12", "group": "H", "length_ang": 1.489, "bond_order": 0.93, "charge": -0.14, "angle_from_the_leaving_atom": 154}], "other_changing_bonds": [{"atoms": "Si4–H25", "length_ang": 1.93, "bond_order": 0.44}, {"atoms": "O7–H26", "length_ang": 1.053, "bond_order": 0.6}, {"atoms": "O8–H25", "length_ang": 1.158, "bond_order": 0.47}, {"atoms": "O8–H26", "length_ang": 1.457, "bond_order": 0.23}]}, {"point": "the products' complex", "molecules": "Si₃H₈O + SiH₄ + 3 H₂O", "free_energy_at_25_C_kJ_per_mol": {"ωB97M-V": -32.4, "PBE0-D3(BJ)": -13.1, "r²SCAN-D4": -23.9, "LC-ωPBE-D3(BJ)": -22.0, "CCSD(T)": -23.6, "ωB97M-V in C-PCM": -31.6}, "energy_without_thermal_terms_by_ωB97M-V_kJ_per_mol": -67.5, "centre": "Si2", "centre's_charge": 0.68, "centre's_neighbours": [{"atoms": "Si2–Si4", "group": "SiH₄, which leaves", "length_ang": 4.185, "bond_order": 0, "charge": 0.57}, {"atoms": "Si2–Si1", "group": "SiH₃", "length_ang": 2.348, "bond_order": 0.98, "charge": 0.37}, {"atoms": "Si2–Si3", "group": "SiH₃", "length_ang": 2.356, "bond_order": 0.96, "charge": 0.34}, {"atoms": "Si2–O5", "group": "OH", "length_ang": 1.662, "bond_order": 0.75, "charge": -0.88, "hydrogen_bonds_accepted": 1}, {"atoms": "Si2–H12", "group": "H", "length_ang": 1.494, "bond_order": 0.9, "charge": -0.16}]}], "barrier": {"at_25_C_kJ_per_mol": {"ωB97M-V": 141.2, "PBE0-D3(BJ)": 137.1, "r²SCAN-D4": 138.1, "LC-ωPBE-D3(BJ)": 153.4, "CCSD(T)": 157.1, "ωB97M-V in C-PCM": 154.7}, "range_over_the_methods_kJ_per_mol": 20.0, "that_range_as_percent_of_ωB97M-V's_barrier": 14, "by_ωB97M-V_it_runs": "from the separate reactants to saddle 1", "its_parts_by_ωB97M-V_kJ_per_mol": {"energy_in_a_vacuum": 173.7, "the_continuum": -71.6, "zero_point_energy": -1.1, "thermal_enthalpy": 0.9, "minus_T_times_entropy": 39.4}, "the_same_rise_by_the_structures'_B3LYP-D4_kJ_per_mol": 156.3}, "rates": [{"celsius": 25, "barrier_by_ωB97M-V_kJ_per_mol": 141.2, "log10_of_the_rate_per_second_in_pure_water": {"ωB97M-V": -12.0, "PBE0-D3(BJ)": -11.2, "r²SCAN-D4": -11.4, "LC-ωPBE-D3(BJ)": -14.1, "CCSD(T)": -14.7, "ωB97M-V in C-PCM": -14.3}}, {"celsius": 80, "barrier_by_ωB97M-V_kJ_per_mol": 149.2, "log10_of_the_rate_per_second_in_pure_water": {"ωB97M-V": -9.2, "PBE0-D3(BJ)": -8.6, "r²SCAN-D4": -8.7, "LC-ωPBE-D3(BJ)": -11.0, "CCSD(T)": -11.5, "ωB97M-V in C-PCM": -11.2}}, {"celsius": 160, "barrier_by_ωB97M-V_kJ_per_mol": 160.9, "log10_of_the_rate_per_second_in_pure_water": {"ωB97M-V": -6.4, "PBE0-D3(BJ)": -5.9, "r²SCAN-D4": -6.1, "LC-ωPBE-D3(BJ)": -7.9, "CCSD(T)": -8.4, "ωB97M-V in C-PCM": -8.1}}], "another_path": {"mechanism": "direct: no adduct of the new group was found to lie on the path", "points": ["the reactants' complex", {"point": "saddle 3", "what": "Between the two ends of its descents, Si2–O6 forms, Si2–Si4 breaks and H22 moves from O6 to Si4.", "unstable_mode_per_cm": "82i", "that_mode_mostly_changes": ["Si2–Si4"], "free_energy_at_25_C_kJ_per_mol": {"ωB97M-V": 141.4, "PBE0-D3(BJ)": 137.2, "r²SCAN-D4": 138.1, "LC-ωPBE-D3(BJ)": 153.4, "CCSD(T)": 157.1, "ωB97M-V in C-PCM": 154.9}, "energy_without_thermal_terms_by_ωB97M-V_kJ_per_mol": 102.1, "centre": "Si2", "centre's_charge": 0.57, "centre's_neighbours": [{"atoms": "Si2–Si4", "group": "SiH₃, which leaves", "length_ang": 3.069, "bond_order": 0.29, "charge": -0.17}, {"atoms": "Si2–Si1", "group": "SiH₃", "length_ang": 2.333, "bond_order": 0.98, "charge": 0.37, "angle_from_the_leaving_atom": 78}, {"atoms": "Si2–Si3", "group": "SiH₃", "length_ang": 2.338, "bond_order": 0.97, "charge": 0.34, "angle_from_the_leaving_atom": 80}, {"atoms": "Si2–O6", "group": "OH", "length_ang": 1.718, "bond_order": 0.64, "charge": -0.84, "hydrogen_bonds_accepted": 1, "angle_from_the_leaving_atom": 80}, {"atoms": "Si2–H12", "group": "H", "length_ang": 1.519, "bond_order": 0.8, "charge": -0.21, "angle_from_the_leaving_atom": 173}], "other_imaginary_modes_counted_as_real_per_cm": ["16i"]}, "the products' complex"], "barrier_at_25_C_kJ_per_mol": {"ωB97M-V": 141.4, "PBE0-D3(BJ)": 137.2, "r²SCAN-D4": 138.1, "LC-ωPBE-D3(BJ)": 153.4, "CCSD(T)": 157.1, "ωB97M-V in C-PCM": 154.9}}, "net_reaction": {"about": "That bond's reaction with the neutral reagent, between separate molecules in the continuum with no explicit water, each at 1 mol/L but for water, which is pure. Against eight measured equilibria, ωB97M-V's net reactions are 28 kJ/mol (109%) too favourable for the four in which HF replaces a borate's OH, and 6 (47%) off on average for the rest.", "smiles": "O + [SiH3][SiH]([SiH3])[SiH3] >> O[SiH]([SiH3])[SiH3] + [SiH4]", "free_energy_at_25_C_kJ_per_mol": {"ωB97M-V": -60.4, "PBE0-D3(BJ)": -39.5, "r²SCAN-D4": -52.9, "LC-ωPBE-D3(BJ)": -45.9, "CCSD(T)": -53.1, "ωB97M-V in C-PCM": -64.4}, "energy_without_thermal_terms_by_ωB97M-V_kJ_per_mol": -42.9}, "other_saddles_or_held_points": {"about": "These are the structures' own B3LYP-D4 energies, with no thermal terms, above the reactants' complex. None is on the paths above.", "list": [{"between": ["the reactants' complex", "an adduct"], "is_a_saddle": true, "energy_kJ_per_mol": 103.5, "changing_bonds_ang": ["Si–O 1.91", "O–H 1.56", "O–H 1.02", "O–H 1.30", "O–H 1.13"]}]}, "starts_in_the_search": 8232, "series": ["Si–SiH₃, with H or SiH₃ on the centre, in which what changes is the number of SiH₃ groups on the centre", "SiH–SiH₃, with SiH₃ or GeH₃ on the centre, in which what changes is the number of GeH₃ groups on the centre", "MH with three M′H₃ groups, one of which leaves, in which what changes is the elements M and M′", "SiH–SiH₃, with SiH₃ or OSiH₃ on the centre, in which what changes is the number of OSiH₃ groups on the centre", "SiH(SiH₃)₂–SiH₃ with each etchant"], "structures_ang": {"the separate cluster": ["Si -0.854 -2.035 -0.219", "Si -0.554 0.232 0.304", "Si -0.176 1.452 -1.663", "Si 1.281 0.477 1.745", "H 0.366 -2.557 -0.890", "H -1.093 -2.835 1.012", "H -2.010 -2.222 -1.136", "H -1.780 0.748 0.977", "H 1.048 0.942 -2.337", "H 0.017 2.896 -1.365", "H -1.322 1.314 -2.602", "H 1.491 1.907 2.096", "H 1.077 -0.292 3.001", "H 2.510 -0.028 1.078"], "the reactants' complex": ["Si -1.643 -1.072 1.866", "Si -1.159 0.673 0.374", "Si -1.986 0.136 -1.755", "Si -2.174 2.649 1.129", "O 2.443 -1.242 1.374", "O 1.201 -2.318 -0.833", "O 3.191 0.926 -0.149", "O 1.753 -0.051 -2.277", "H -1.006 -0.833 3.189", "H -3.113 -1.173 2.062", "H -1.150 -2.372 1.336", "H 0.312 0.874 0.311", "H -3.471 0.082 -1.701", "H -1.592 1.161 -2.757", "H -1.489 -1.190 -2.208", "H -1.681 3.016 2.484", "H -1.892 3.781 0.206", "H -3.647 2.460 1.202", "H 1.500 -0.903 -1.840", "H 2.741 -0.419 0.911", "H 1.552 -1.997 0.034", "H 4.138 0.927 -0.356", "H 1.900 -0.933 2.114", "H 2.743 0.635 -0.983", "H 2.265 -0.310 -3.058", "H 0.263 -2.507 -0.677"], "saddle 1": ["Si 0.407 2.990 1.582", "Si 0.011 0.830 0.796", "Si -1.841 0.677 -0.622", "Si 1.145 2.217 -1.707", "O -0.368 -3.115 -1.902", "O 1.339 -0.208 0.464", "O 0.814 -2.718 0.353", "O -0.964 -2.792 2.216", "H -0.155 3.998 0.644", "H -0.196 3.248 2.927", "H 1.868 3.246 1.718", "H -0.397 0.037 2.025", "H -3.020 0.036 0.039", "H -1.529 -0.159 -1.818", "H -2.278 2.016 -1.095", "H 0.078 2.994 -2.448", "H 1.767 1.476 -2.882", "H 2.179 3.315 -1.540", "H -0.771 -2.288 -2.217", "H 0.244 -3.381 -2.608", "H 1.082 -1.726 0.379", "H 1.806 0.107 -0.334", "H 0.354 -2.881 -0.546", "H 0.115 -2.829 1.093", "H -0.678 -3.242 3.028", "H -1.011 -1.848 2.455"], "intermediate 1": ["Si 0.109 3.256 1.474", "Si -0.169 0.918 1.469", "Si -2.064 0.329 0.201", "Si 1.687 1.378 -2.029", "O 0.225 -2.010 -2.229", "O 1.200 0.143 0.874", "O 1.029 -2.324 0.192", "O -0.827 -3.464 1.578", "H -0.188 3.843 0.142", "H -0.830 3.858 2.462", "H 1.496 3.628 1.859", "H -0.332 0.434 2.865", "H -3.273 1.019 0.729", "H -2.311 -1.138 0.237", "H -1.877 0.733 -1.218", "H 0.878 2.589 -2.466", "H 1.158 0.413 -3.096", "H 2.996 1.722 -2.722", "H -0.743 -1.968 -2.289", "H 0.533 -1.121 -2.503", "H 1.128 -1.358 0.530", "H 1.484 0.551 -0.047", "H 0.688 -2.239 -0.773", "H 0.298 -2.771 0.749", "H -0.639 -3.450 2.531", "H -1.656 -2.968 1.479"], "saddle 2": ["Si 1.505 1.671 -0.123", "Si 1.213 -0.203 1.274", "Si 3.059 -1.650 1.072", "Si -0.065 -2.123 -1.974", "O -2.445 0.712 -1.830", "O -2.071 2.564 1.929", "O -2.364 0.280 0.725", "O -0.207 -0.990 0.891", "H 0.393 2.649 0.041", "H 1.536 1.249 -1.549", "H 2.784 2.371 0.182", "H 1.119 0.255 2.688", "H 4.259 -1.019 1.688", "H 2.806 -2.945 1.762", "H 3.372 -1.938 -0.353", "H 1.264 -2.064 -2.695", "H -0.527 -3.512 -2.360", "H -0.904 -1.310 -2.955", "H -1.904 0.006 -2.238", "H -3.324 0.617 -2.231", "H -1.290 3.018 1.571", "H -1.884 2.459 2.876", "H -2.250 1.172 1.201", "H -2.446 0.469 -0.273", "H -0.166 -1.479 -0.157", "H -1.466 -0.258 0.841"], "the products' complex": ["Si -2.302 -0.056 2.393", "Si -1.492 -1.199 0.509", "Si -0.060 -2.965 1.129", "Si 2.348 0.439 0.796", "O -0.737 -0.069 -0.447", "O -0.749 2.634 -0.732", "O 0.788 2.228 -2.990", "O 0.602 -0.484 -2.692", "H -3.212 1.052 1.995", "H -1.182 0.516 3.185", "H -3.058 -1.001 3.258", "H -2.646 -1.806 -0.219", "H -0.877 -4.061 1.719", "H 0.942 -2.537 2.140", "H 0.668 -3.505 -0.052", "H 1.327 0.501 1.867", "H 3.697 0.564 1.408", "H 2.149 1.549 -0.164", "H -0.236 -0.330 -1.273", "H 0.235 2.472 -2.207", "H -0.786 1.670 -0.515", "H -0.219 3.030 -0.023", "H 2.264 -0.860 0.089", "H 0.311 2.578 -3.758", "H 1.489 -0.839 -2.527", "H 0.737 0.479 -2.888"], "saddle 3": ["Si 0.405 2.996 1.641", "Si 0.031 0.842 0.826", "Si -1.727 0.724 -0.710", "Si 1.352 2.198 -1.590", "O -0.053 -2.960 -2.068", "O 1.362 -0.219 0.590", "O 0.771 -2.707 0.361", "O -1.248 -2.772 1.961", "H -0.083 4.010 0.668", "H -0.281 3.261 2.944", "H 1.856 3.234 1.872", "H -0.476 0.054 2.021", "H -1.353 -0.102 -1.894", "H -2.116 2.075 -1.196", "H -2.953 0.094 -0.131", "H 0.348 2.963 -2.425", "H 2.056 1.431 -2.698", "H 2.377 3.294 -1.366", "H -0.572 -3.766 -2.228", "H -0.651 -2.227 -2.289", "H 0.426 -2.833 -0.594", "H 1.893 0.089 -0.170", "H -0.024 -2.812 0.997", "H 1.064 -1.726 0.447", "H -1.115 -3.294 2.769", "H -1.286 -1.846 2.261"]}, "run_times": ["search by a learned potential (OrbMol-v2) plus a model of solvation (26 atoms): 986 s on 32 vCPUs (AMD EPYC).", "convergence of saddles, with the descents to their ends, by B3LYP-D4 in C-PCM water, in PySCF, 9 runs (26 atoms): 283 to 1,225 s each on 8 vCPUs (AMD EPYC).", "relaxation of the lowest candidates by B3LYP-D4 in C-PCM water, in PySCF, 5 runs (26 atoms): 45 to 626 s each on 8 vCPUs (AMD EPYC, Intel Xeon).", "vibrations by B3LYP-D4 in C-PCM water, in PySCF, 7 runs (14 to 26 atoms): 98 to 687 s each on 16 vCPUs (AMD EPYC, Intel Xeon).", "search by a learned potential (OrbMol-v2) plus a model of solvation, 3 runs (12 to 14 atoms): 17 to 287 s each on 16 vCPUs (AMD EPYC).", "relaxation of the lowest candidates by B3LYP-D4 in C-PCM water, in PySCF, 5 runs (3 to 14 atoms): 15 to 133 s each on 4 vCPUs (AMD EPYC).", "vibrations by B3LYP-D4 in C-PCM water, in PySCF, 4 runs (3 to 12 atoms): 7 to 235 s each on 4 vCPUs (AMD EPYC, Intel Xeon).", "search by a learned potential (OrbMol-v2) plus a model of solvation, 2 runs (3 to 5 atoms): 10 to 16 s each on 4 vCPUs (AMD EPYC).", "def2-TZVPD single points in PySCF, in four functionals in SMD water, and in ωB97M-V also in C-PCM and a vacuum, 11 runs (3 to 26 atoms): 18 to 742 s each on 4 vCPUs (AMD EPYC, Intel Xeon)."]}